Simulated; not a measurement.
{"formula": "AlNb0.5Ta0.5O4", "space_group": "C2/m", "property": "random alloy", "of": {"alloy": "AlNb1-xTaxO4", "x": 0.5}, "method": {"name": "r²SCAN on a special quasirandom cell of 120 atoms, at 0 K and without the entropy of mixing; the gap is HSE06's without spin–orbit coupling, self-consistent on one k-point, plus what a dense mesh adds in the end members, and with degenerate band edges averaged", "program": "The DFT code, and icet 4.0 for the arrangement", "known_error": "In our tests on 35 oxides of early transition metals to which it gave over 4 eV, HSE06's gap was always wider than the measured one, mostly an edge of absorption, by 1.0 eV on average; in 15 alloys, mostly of tetrahedral semiconductors, its bowing was 0.2 eV off on average."}, "notes": ["A point with no name holds a band edge of an end member, and in the alloy may lie on a valley's slope.", "In our tests two codes' mixing energies differed by up to 1.3 meV per atom, which here would be 0.03 eV in the interaction parameter.", "The formation energy is relative to fcc Al, bcc Nb, bcc Ta and O₂ molecules.", "Our list of phases has no other structure of this formula, so none was compared.", "Coordinates of k are in the reciprocal axes of the conventional cell."], "structure": {"cell": {"a": 12.132, "b": 3.773, "c": 6.469, "beta": 107.72}, "sites": [["Al", "4i", 0.2015, 0, 0.3221], [{"Nb": 0.5, "Ta": 0.5}, "4i", 0.1052, 0, 0.7351], ["O", "4i", 0.0574, 0, 0.3635], ["O", "4i", 0.1411, 0, 0.0262], ["O", "4i", 0.2627, 0, 0.6419], ["O", "4i", 0.358, 0, 0.2969]], "relaxed_in": "r²SCAN", "starting_structure": "one between the relaxed AlNbO4 and AlTaO4, both begun in the structure of AlNbO4, which is a calculated one from the Materials Project"}, "values": {"band_gap_eV": 5.27, "band_gap_with_spin_orbit_eV": 5.27, "gap_type": "indirect", "valence_top_at": "near k = (0.99, 0.42, −0.49)", "conduction_bottom_at": "near k = (0.45, 0, 0.31)", "least_direct_gap_eV": 5.58, "gaps_to_the_conduction_edge_at_other_points_eV": {"zone-boundary point k = (0, 0, 0.5)": 5.31, "near k = (0.83, 0, −0.17)": 5.4, "near k = (0.03, 0.43, 0.48)": 5.62}, "bowing_at_this_x_eV": 0.76, "end_members_gaps_in_this_structure_eV": {"AlNbO4": 5.12, "AlTaO4": 5.78}, "mixing_energy_meV_per_atom": 0.3, "interaction_parameter_eV_per_shared_site": 0.007, "formation_energy_eV_per_atom": -3.146, "density_g_per_cm3": 5.37, "volume_Å3_per_atom": 11.75, "volume_above_vegards_law_percent": 0.0}, "ground_state": {"method": "r²SCAN", "program": "dft", "energy_above_hull_meV_per_atom": 4}, "notes_on_the_results": {"notes": ["Among measured and predicted phases the hull is of AlNbO4 (C2/m) and AlTaO4 (Pbcn), and lies 4 meV per atom below the end members in this structure, from which the mixing energy is taken.", "The structure is the supercell's average, in AlNbO4's symmetry, and the atoms lie up to 0.01 Å from its sites. A learned potential took the relaxation's first steps, and DFT finished it."]}, "run_times": {"this_property": ["r²SCAN single point, 6 runs (12 atoms): from 6 s (72 k-points, spin-polarised) to 15 s (288 k-points) on 4 vCPUs (AMD EPYC), summing to 55 s.", "r²SCAN relaxation, 2 runs (12 atoms, 72 k-points, 6 steps): 5 to 11 s each on 4 vCPUs (AMD EPYC).", "r²SCAN relaxation (120 atoms, 2×2×2 k-mesh, 5 steps): 73 s on 16 vCPUs (AMD EPYC).", "r²SCAN single point with band energies, 3 runs: from 5 s (12 atoms, 72 k-points, bands at 142 k-points) to 48 s (120 atoms, 1 k-point, bands at 9 k-points) on 16 vCPUs (AMD EPYC), summing to 60 s.", "r²SCAN single point with band energies, 6 runs (12 atoms): from 5 s (72 k-points, bands at 15 k-points) to 10 s (72 k-points, bands at 53 k-points) on 4 vCPUs (AMD EPYC), summing to 39 s.", "The learned potential PET-MAD, first guess at the structure, which DFT may not use (12 atoms): 12 s on 4 vCPUs (AMD EPYC).", "The learned potential PET-MAD, relaxations of the shaken end members, with the choice of their supercell (120 atoms): 70 s on 4 vCPUs (AMD EPYC).", "HSE06 single point with band energies, 4 runs (12 atoms, bands at 6 k-points): from 12 s (36 k-points) to 23 s (10 k-points) on 16 vCPUs (AMD EPYC), summing to 63 s.", "icet and the learned potential PET-MAD, search for a special quasirandom structure, and its relaxation to start DFT from (120 atoms): 45 s on 4 vCPUs (AMD EPYC).", "r²SCAN+SOC single point with band energies, 2 runs (12 atoms, 10 k-points, bands at 6 k-points): 8 s each on 4 vCPUs (AMD EPYC).", "HSE06 single point with unfolded bands (120 atoms, 1 k-point, bands at 6 k-points): 29 min on 16 vCPUs (AMD EPYC).", "Together these used 8.8 vCPU-hours.", "Its runs, timed or not, include those on its pure end members."]}}